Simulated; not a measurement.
{"formula": "BaSnN2", "space_group": "I-42d", "property": "elastic stiffness", "method": {"name": "r²SCAN, from the stresses under strains of about 1% with the atoms relaxed, at 0 K", "program": "dft", "known_error": "In our tests of r²SCAN on semiconductors and insulators without moments, the bulk modulus was typically 6% from the measured one (167 crystals), and the shear modulus 4%, mostly too high (57)."}, "notes": ["The constants are the independent ones, in Voigt's notation, with x along a and y in the plane of a and b.", "The first three moduli are a polycrystal's, as Hill's means of Reuss's and Voigt's bounds, and they give the sound speeds and the Debye temperature. The hydrostatic bulk modulus is a single crystal's, in the limit of zero pressure. The minimum conductivity is Cahill's estimate of what vibrations alone would carry in the same solid fully disordered, at high temperature, and isn't the crystal's.", "An elastically stable crystal can still have unstable vibrations.", "The values leave out spin–orbit coupling.", "The remaining notes are on the crystal's structure and ground state.", "The gap in r²SCAN is typically 20 to 30% too narrow, by our tests."], "structure": {"cell": {"a": 6.135, "c": 7.884}, "sites": [["Ba", "4a", 0, 0, 0], ["Sn", "4b", 0, 0, 0.5], ["N", "8d", 0.3362, 0.25, 0.125]], "relaxed_in": "r²SCAN", "starting_structure": "a calculated one from the Alexandria database"}, "values": {"bulk_modulus_GPa": 88.2, "shear_modulus_GPa": 34.8, "young_modulus_GPa": 92.4, "poisson_ratio": 0.33, "elastically_stable": true, "elastic_constants_GPa": {"C11": 196, "C12": 64.0, "C13": 67.6, "C33": 82.2, "C44": 45.2, "C66": 16.5}, "density_g_per_cm3": 6.36, "hydrostatic_bulk_modulus_GPa": 79.4, "bulk_modulus_bounds_GPa": [79.4, 97.0], "shear_modulus_bounds_GPa": [29.9, 39.8], "universal_anisotropy_index": 1.9, "bulk_over_shear_modulus": 2.53, "young_moduli_along_x_y_z_GPa": [140, 140, 47.1], "linear_compressibilities_along_x_y_z_per_TPa": [1.19, 1.19, 10.2], "longitudinal_sound_speed_km_per_s": 4.6, "transverse_sound_speed_km_per_s": 2.34, "mean_sound_speed_km_per_s": 2.62, "debye_temperature_K": 295, "minimum_lattice_thermal_conductivity_W_per_m_K": 0.74}, "ground_state": {"method": "r²SCAN", "program": "dft", "energy_above_hull_meV_per_atom": 82, "magnetic_order": "none"}, "run_times": {"this_property": ["r²SCAN relaxation in a fixed cell for the elastic constants, 2 runs (8 atoms, 5×5×5 k-mesh, 4 steps): 8 to 14 s each on 16 vCPUs (AMD EPYC).", "r²SCAN relaxation in a fixed cell for the elastic constants, 3 runs (8 atoms, 5×5×5 k-mesh): from 9 s (1 step) to 20 s (4 steps) on 4 vCPUs (AMD EPYC), summing to 47 s.", "Together these used 9.0 vCPU-minutes."]}}